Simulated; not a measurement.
{"formula": "NbIrCuAl", "space_group": "F-43m", "property": "orbital make-up of the electronic states", "method": {"name": "r²SCAN, with Löwdin's projections of the states", "program": "our DFT code", "known_error": "In our tests on 61 crystals, our DFT code and VASP agreed within 0.05 eV on a centre and 1 point on a share nine times in ten, but another choice of orbitals often changes a share by 10 to 60% of itself, and typically moves a centre by 0.1 eV, or by 0.3 for an early metal's d and 0.7 for a metal's p."}, "notes": ["Our DFT code projects the states on free atoms' orbitals, made orthogonal by Löwdin's method, and our own script averages over energy, so counts and shares are approximate.", "A shell's centre is the mean energy of the middle 80% of its filled states, over all its element's atoms, and its marks are the means around their 10% and 90% points. Its count includes its share of the bonds, so a formally empty shell has one too.", "Energies are from the valence-band top, and states are counted down to −12 eV, or −17 for Nb 4d and Al 3p. A shell may have gaps between its marks, so its centre is a mean and needn't be a level. Weight in a distant band can pull a mark far out, and the centre too.", "The shares of the highest filled and the lowest empty state are means over any states that are degenerate with them. Those within 0.3 eV can differ, since a flatter band nearby can outweigh that state.", "The rest of the states lies in shells that aren't named, such as most elements' outer s, or in no orbital, as between the atoms. Most metals' empty p shells aren't projected on, so their neighbours' counts and shares take in part of that weight.", "These states are calculated without spin–orbit coupling, which would split Ir 5d.", "The remaining notes are on the crystal's structure and ground state.", "In an intermetallic compound, boride, carbide or silicide of a transition metal, the gap in r²SCAN can be too wide as well as too narrow."], "values": {"filled_shells": {"Nb 4d": {"electrons_per_atom": 4.3, "centre_eV": -3.01, "lower_mark_eV": -5.9, "upper_mark_eV": -0.3}, "Ir 5d": {"electrons_per_atom": 8.0, "centre_eV": -3.52, "lower_mark_eV": -5.4, "upper_mark_eV": -1.6}, "Cu 3d": {"electrons_per_atom": 9.7, "centre_eV": -3.16, "lower_mark_eV": -4.4, "upper_mark_eV": -1.7}, "Al 3p": {"electrons_per_atom": 2.5, "centre_eV": -3.77, "lower_mark_eV": -6.5, "upper_mark_eV": -0.6}}, "shares_within_0.3_eV_of_the_valence_band_top_percent": {"Nb 4d": 44, "Ir 5d": 20, "Cu 3d": 17, "Al 3p": 14, "the rest": 5}, "shares_within_0.3_eV_of_the_conduction_band_bottom_percent": {"Nb 4d": 89, "Al 3p": 4, "Ir 5d": 2, "the rest": 4}, "shares_of_the_highest_filled_state_percent": {"Nb 4d": 44, "Ir 5d": 29, "Al 3p": 11, "Cu 3d": 11, "the rest": 4}, "shares_of_the_lowest_empty_state_percent": {"Nb 4d": 98, "the rest": 2}}, "structure": {"cell": {"a": 6.161}, "sites": [["Nb", "4a", 0, 0, 0], ["Ir", "4c", 0.25, 0.25, 0.25], ["Cu", "4d", 0.75, 0.75, 0.75], ["Al", "4b", 0.5, 0.5, 0.5]], "relaxed_in": "r²SCAN", "starting_structure": "a calculated one from the Open Quantum Materials Database"}, "ground_state": {"method": "r²SCAN", "program": "our DFT code", "energy_above_hull_meV_per_atom": 38, "magnetic_order": "none"}, "run_times": {"this_property": ["Our DFT code, r²SCAN single point with density of states (4 atoms, 8×8×8 k-mesh, 16×16×16 k-mesh for the density of states): 13 s on 4 vCPUs (AMD EPYC)."]}}